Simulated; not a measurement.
{"formula": "TiAg", "space_group": "P4/nmm", "property": "pair of antisites", "of": {"defect": "Ag and Ti on each other's sites", "charge": 0}, "method": {"name": "r²SCAN supercell, relaxed in a fixed cell", "program": "dft", "known_error": "It wasn't checked against measurement; in seven tests a larger cell changed it by up to 0.34 eV, and may change it by more where the two atoms aren't neighbours or leave their sites."}, "notes": ["Two nearby atoms of unlike elements, from among Ag and Ti, were exchanged in a supercell of 48 atoms that repeats every 10.0 Å, and all atoms were relaxed in the fixed cell."], "structure": {"origin_choice": 2, "cell": {"a": 2.898, "c": 8.16}, "sites": [["Ti", "2c", 0.25, 0.25, 0.1158], ["Ag", "2c", 0.25, 0.25, 0.6274]], "relaxed_in": "r²SCAN", "starting_structure": "a calculated one from the Materials Project"}, "values": {"energy_to_exchange_two_nearby_atoms_eV": 1.67}, "ground_state": {"method": "r²SCAN", "program": "dft", "energy_above_hull_meV_per_atom": 0, "magnetic_order": "none"}, "notes_on_the_results": {"notes": ["The pair is Ag–Ti (2.93 Å), whose exchange takes 1.67 eV.", "The mean distance to the atoms that were nearest to each site goes from 2.92 to 2.91 Å with Ti on Ag's site and from 2.87 to 2.88 Å with Ag on Ti's site.", "The exchanged atoms' moments: Ti +1.3 μB, against +0.0 on its own site. Each is counted in a sphere whose size follows the atom's shortest bond, so part of a change can come from that. It has a moment of 2.14 μB.", "A learned potential (PET-OMat) gave DFT its first guess, and found no other low minimum by pushing the atoms around this pair, leaving aside any in which it goes back."]}, "run_times": {"this_property": ["The learned potential PET-OMat, relaxations of a supercell with an antisite pair (48 atoms, 1 defect position): 18 s on 16 vCPUs (Intel Xeon).", "r²SCAN relaxation in a fixed cell, 3 runs (48 atoms, 24 k-points): from 4.4 min (4 steps) to 21 min (spin-polarised, 5 steps) on 16 vCPUs (AMD EPYC), summing to 36 min.", "r²SCAN single point, 2 runs: 32 s (4 atoms, 2,304 k-points) and 14 min (48 atoms, 24 k-points, spin-polarised) on 16 vCPUs (AMD EPYC).", "r²SCAN single point (4 atoms, 288 k-points): 6 s on 4 vCPUs (AMD EPYC).", "r²SCAN single point (48 atoms, 192 k-points, spin-polarised): 42 min on 32 vCPUs (AMD EPYC).", "Together these used 36 vCPU-hours.", "Its runs, timed or not, include those on the perfect crystal."]}}